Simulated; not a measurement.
{"formula": "BaZrTeO6", "space_group": "P-31c", "property": "band gap", "method": {"name": "HSE06, without phonons or spin–orbit coupling, but for the values that name the coupling", "program": "dft"}, "notes": ["The change that spin–orbit coupling makes to the gap is from HSE06 made self-consistent with it."], "values": {"band_gap_eV": 4.62, "gap_type": "direct", "valence_top_at": "Γ", "conduction_bottom_at": "Γ", "least_direct_gap_eV": 4.62, "band_gap_with_spin_orbit_eV": 4.61, "least_direct_gap_with_spin_orbit_eV": 4.61}, "structure": {"cell": {"a": 5.452, "c": 11.33}, "sites": [["Ba", "2b", 0, 0, 0], ["Zr", "2c", "1/3", "2/3", 0.25], ["Te", "2d", "2/3", "1/3", 0.25], ["O", "12i", 0.0236, 0.3977, 0.6527]], "relaxed_in": "r²SCAN", "starting_structure": "a calculated one from the Alexandria database"}, "ground_state": {"method": "r²SCAN", "program": "dft", "energy_above_hull_meV_per_atom": 12, "band_gap_eV": 3.51, "band_gap_with_spin_orbit_eV": 3.51, "magnetic_order": "none"}, "notes_on_the_results": {"on_the_method": {"known_error": "In our tests on crystals other than halides to which it gave 4 to 6 eV, HSE06 missed 14 measured band gaps by 0.4 eV on average, nearly always too narrow, and 28 edges of absorption by as much, either way."}}, "run_times": {"this_property": ["HSE06 single point, 2 runs (18 atoms): 13 s (18 k-points) and 20 s (32 k-points) on 16 vCPUs (AMD EPYC).", "HSE06+SOC single point (18 atoms, 18 k-points): 63 s on 16 vCPUs (AMD EPYC).", "Together these used 26 vCPU-minutes."]}}